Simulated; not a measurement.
{"formula": "MnTi2Te6", "space_group": "P-3m1", "property": "relaxed structure and formation energy", "method": {"name": "r²SCAN+rVV10", "program": "dft", "known_error": "On layered crystals in our tests, it missed measured formation enthalpies by 0.08 eV per atom and volumes by 1.9% on average. Its competing phases and elements may have used any of our builds. Put on one zero, their energies agreed within 0.13 meV per atom in nine of ten, but about one magnetic run in fifty ended in another state."}, "notes": ["A learned potential took the relaxation's first steps, and DFT finished it. No distortion of lower symmetry was looked for, except any that an order of spins or orbitals brings, so the crystal may be unstable against one.", "The values with spin–orbit coupling rest on a further run, with no atom moved and the spins started along c. All the others leave it out.", "The hull is built from a list of measured and predicted phases of these elements, in the same method. Most of those were relaxed by a learned potential and then loosely by DFT, which in a few left the potential's cell as it was.", "In our tests the cohesive energies of 22 transition metals missed by 0.4 eV per atom on average, and a compound carries its elements' errors in proportion.", "The states at the Fermi level are averaged over about 0.1 eV.", "A label such as Te1 counts that element's sites, in the structure's order.", "Through its 6 Te, Mn shares edges with 6 Mn. Through its 6 Te, Ti shares edges with 6 Ti.", "The formation energy is relative to antiferromagnetic δ-Mn (lower in r²SCAN+rVV10 than its usual form), ω-Ti (lower in r²SCAN+rVV10 than its usual form) and trigonal Te.", "r²SCAN+rVV10 can give a metal moments that are too large, or that the real one lacks, and can choose the wrong order."], "caution": "Some of these results are doubtful; see the notes after them.", "structure": {"cell": {"a": 3.807, "c": 19.52}, "sites": [["Mn", "1a", 0, 0, 0], ["Ti", "2c", 0, 0, 0.3319], ["Te", "2d", "1/3", "2/3", 0.0795], ["Te", "2d", "1/3", "2/3", 0.4182], ["Te", "2d", "1/3", "2/3", 0.7544]], "relaxed_in": "r²SCAN+rVV10", "before_relaxation": {"source": "a calculated one, made by putting other elements into a structure from the Materials Project or the Crystallography Open Database and relaxing it with the learned potential PET-OMat", "space_group": "P3m1", "cell": {"a": 3.781, "c": 21.716}, "sites": [["Mn", "1a", 0, 0, 0], ["Ti", "1a", 0, 0, 0.3401], ["Ti", "1a", 0, 0, 0.6468], ["Te", "1b", "1/3", "2/3", 0.0718], ["Te", "1b", "1/3", "2/3", 0.4193], ["Te", "1b", "1/3", "2/3", 0.7259], ["Te", "1c", "2/3", "1/3", 0.2609], ["Te", "1c", "2/3", "1/3", 0.5677], ["Te", "1c", "2/3", "1/3", 0.9283]]}}, "values": {"formation_energy_eV_per_atom": -0.681, "energy_above_hull_meV_per_atom": 10, "cohesive_energy_eV_per_atom": 3.83, "band_gap_eV": 0.0, "states_at_fermi_level_per_eV_per_atom": 0.49, "unenhanced_sommerfeld_coefficient_mJ_per_K2_per_mol_of_atoms": 1.16, "density_g_per_cm3": 6.21, "volume_Å3_per_atom": 27.23, "magnetic_order": "ferromagnetic", "kind_of_order_is_decided_in_this_method": false, "net_moment_μB_per_formula_unit": 3.13, "formation_energy_with_spin_orbit_eV_per_atom": -0.68, "band_gap_with_spin_orbit_eV": 0.0, "states_at_fermi_level_with_spin_orbit_per_eV_per_atom": 0.49, "dimensions_of_bonding": 2, "is_polar": false, "nearest_neighbours_Å": {"Mn–Te": 2.69, "Ti–Te": 2.77}, "neighbours": {"Mn": "6 Te at 2.69 Å [MnTe₆ octahedron]", "Ti": "6 Te at 2.77 Å [TiTe₆ octahedron, angles 87 to 93°]", "Te1": "3 Mn at 2.69 Å", "Te2": "3 Ti at 2.77 Å", "Te3": "3 Ti at 2.77 Å"}, "shortest_distances_of_other_pairs_Å": {"Mn–Mn": 3.81, "Ti–Ti": 3.81}, "lowest_mixture_of_other_formulas": [{"formula": "TiTe2", "space_group": "P-3m1", "share_of_atoms": 0.667, "formation_energy_eV_per_atom": -0.831}, {"formula": "MnTe2", "space_group": "P-3m1", "share_of_atoms": 0.333, "formation_energy_eV_per_atom": -0.41, "structure_is_by_analogy": true}], "energy_above_that_mixture_meV_per_atom": 10}, "notes_on_the_results": {"notes": ["The crystal's relaxation moved far from the starting structure.", "The crystal's relaxation began in space group P3m1 with 9 atoms in the primitive cell, and ended within 0.03 Å of the higher symmetry of space group P-3m1.", "The strongest bonds, judged by their lengths, form layers, and the shortest contact between those is Te–Te at 3.88 Å.", "The MnTe₂ in the mixture lies 5 meV per atom below a measured form, which is in space group Pa-3 (COD 1011352).", "Another structure of this formula, one from Alexandria in space group C2/m, lies 8 meV per atom above the crystal.", "The magnetic order is undecided, since the lowest states are too close to rank with confidence."]}, "run_times": {"relaxation_and_ground_state": ["r²SCAN+rVV10 single point, 3 runs (9 atoms, spin-polarised): from 16 s (144 k-points, light settings) to 23 s (36 k-points) on 4 vCPUs (AMD EPYC), summing to 56 s.", "r²SCAN+rVV10 single point, 18 runs (spin-polarised, light settings): from 9 s (9 atoms, 288 k-points) to 67 s (36 atoms, 72 k-points) on 16 vCPUs (AMD EPYC), summing to 8.2 min.", "r²SCAN+rVV10 relaxation, 6 runs (spin-polarised): from 10 s (9 atoms, 200 k-points, 2 steps) to 66 s (18 atoms, 100 k-points, 6 steps) on 16 vCPUs (AMD EPYC), summing to 3.9 min.", "r²SCAN+rVV10 single point with band energies (9 atoms, 450 k-points, bands at 115 k-points, spin-polarised): 30 s on 16 vCPUs (AMD EPYC).", "r²SCAN+rVV10 single point with density of states (9 atoms, 144 k-points, 1,152-point k-mesh for the density of states, spin-polarised): 22 s on 16 vCPUs (AMD EPYC).", "r²SCAN+rVV10+SOC single point with density of states (9 atoms, 144 k-points, 1,152-point k-mesh for the density of states): 3.1 min on 16 vCPUs (AMD EPYC).", "Together these used 4.3 vCPU-hours."]}}